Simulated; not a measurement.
{"property": "adsorption energy", "adsorbate": "SiBr4", "adsorbate_name": "silicon tetrabromide", "adsorbate_formula": "Br4Si", "surface": "bare Ir(111)", "series": ["Adsorption of the compounds SiX4 on bare Ir(111), changing the ligands", "Adsorption of SiBr4 on the close-packed faces of bare metals, changing the metal"], "definition": "The energy of the slab with one adsorbate, less those of the relaxed clean slab and the free adsorbate, so that a negative one means binding. It has no zero-point, thermal or spin–orbit term.", "method": "Plane-wave PAW DFT, with a dipole correction and Gaussian smearing of 0.2 eV, extrapolated to none. r²SCAN+rVV10 relaxed the slabs at a cutoff of 570 eV with a shifted 2×2 mesh, and their energies are single points with a shifted 3×3 mesh. rev-vdW-DF2 and vdW-DF2 each relaxed the lowest structure and its references again, with no search of its own (so a looser form may be lower in it) and with the slab scaled to its own lattice, at 510 eV (570 for vdW-DF2). The free adsorbate is in a box, at Γ with 0.01 eV of smearing. The DFT code's cutoffs are the middle of a smooth edge, and its single points have its search for lower electronic states. The slab's runs have no spin.", "slab": "The slab was cut from the bulk crystal, with 4 atomic layers. The lowest 2 are held at the bulk's places. Its cell has 64 Ir, and one adsorbate on one side, which is 0.98 per nm².", "search": "The learned potential PET-MAD with D3 and another learned potential proposed poses from 208 starts and 48 further moves. DFT took a few steps in 9 trials, and went on to relax 2. The search was for the whole molecule, and didn't look for its reactions, whose products may lie much lower. Starts were put in contact, so a barrier may lie between the gas and a structure here.", "known_errors": "Against 16 measured energies of NH₃ and small organic molecules on Cu, Ag, Au and Pt, r²SCAN+rVV10 failed our check. It missed them by 0.22 eV on average (31% of their mean), always binding too strongly, and changes between like cases by 0.22 eV (42%). The other methods' errors in the energies were 11% in rev-vdW-DF2, 34% in vdW-DF2 and 55% in RPBE (4 cases). None of those adsorbates had Br or Si. Against the RPA on its own structures, on Cu, Ru, Mo and TiN, r²SCAN+rVV10 bound molecules more strongly by 0.42 eV on average (44%, in 38 cases), and atoms and radicals by 0.45 eV (12%, in 17). rev-vdW-DF2 did so by 21% and 13%. In 70 random cases, two searches that were at least as thorough as this one differed by over 0.05 eV in five (by up to 1.2 eV, or about 50%), and in a sixth only one of them found a minimum with the molecule whole. So a lower structure is missed in a few per cent or more. In 25 cases, 1.3 to 2 times the area moved the energy by 0.02 eV on average (1%), and 0.19 at most. On ten metallic faces two more held layers moved CO's and O's energies by 0.06 eV on average (2%), and by 0.13 at most. ", "adsorption_energy_eV": {"r²SCAN+rVV10": -2.03, "rev-vdW-DF2": -1.81, "vdW-DF2": null}, "why_null": {"vdW-DF2": "It didn't keep this form in that functional. It is split into Br3Si (bonded to the surface's Ir) and Br (bonded to the surface's Ir). Within the adsorbate 1 Br–Si bond opened."}, "lower_product_from_another_start": {"about": "So in r²SCAN+rVV10 the whole adsorbate is at best metastable. The barrier to this wasn't calculated and may be high, and other products may lie lower.", "binding": "It is split into Br2Si (bonded to the surface's Ir) and 2 × Br (bonded to the surface's Ir). Within the adsorbate 2 Br–Si bonds opened.", "energy_from_the_same_zero_eV": {"r²SCAN+rVV10": -3.39, "rev-vdW-DF2": -3.01}}, "log10_of_the_desorption_rate_per_s": {"about": "Only an estimate, which takes the binding energy for the barrier. Its prefactor of 1e16 per second is assumed, and could be off by two or three powers of ten. Each 0.1 eV of error in the energy is about another, and r²SCAN+rVV10 mostly binds too strongly, so the true rate is probably higher, and may lie outside the range. A reaction may come first.", "150 °C": {"r²SCAN+rVV10": -8, "range_over_the_functionals": [-8, -6]}, "300 °C": {"r²SCAN+rVV10": -2, "range_over_the_functionals": [-2, 0]}}, "in_r²SCAN+rVV10": {"geometry": {"about": "A bond here is a distance within 0.4 Å of the sum of two covalent radii, or 0.3 Å with H.", "binding": "Its Si is bonded to 1 Ir of the surface; 3 of its Br are each bonded to 1 Ir of the surface.", "bonds_to_the_surface": {"adsorbate Si (which had bonds to 4 Br) to surface Ir": {"ang": [2.34], "bond_index_ICOBI": [0.63]}, "adsorbate Br (which had bonds to 1 Si) to surface Ir": {"ang": [2.52, 2.52, 2.52], "bond_index_ICOBI": [0.39, 0.38, 0.38]}}, "height_of_its_lowest_Si_over_the_outermost_Ir_ang": 2.44, "its_most_changed_bonds_free_and_adsorbed_ang": {"Br–Si": [[2.194, 2.53], [2.194, 2.525], [2.194, 2.514], [2.194, 2.287]]}, "largest_move_in_the_slab_but_for_H_ang": {"Ir": 0.11}, "shortest_distance_to_its_periodic_images_ang": 7.36}, "parts_of_the_energy_eV": {"straining_the_slab": 0.19, "straining_the_adsorbate": 3.42, "joining_the_two_in_those_shapes": -5.64}, "rVV10's_term_within_the_whole_eV": -0.85, "bader_charges_e": {"net_on_the_adsorbate's_atoms": -0.02, "at_its_closest_bonds_before_and_after": {"adsorbate Si (which had bonds to 4 Br)": [2.72, 1.75], "adsorbate Br (which had bonds to 1 Si)": [-0.68, -0.38], "surface Ir": [-0.07, -0.35]}}, "dipole_of_the_free_adsorbate_debye": 0.01, "work_function_clean_and_covered_eV": [5.63, 5.39], "d_band_centre_of_the_clean_site_from_the_fermi_level_eV": {"Ir": -2.32}, "vibrations": {"about": "Harmonic and unscaled. The slab is fixed but for atoms bonded to the adsorbate (unless 6.5 or more times as heavy as their partner), so some modes are partly the slab's. The zero-point change is with all of it fixed. The adsorbed list has only modes with over 12% of their kinetic energy on the adsorbate. Modes against the surface are rough, and those under 100 cm⁻¹ aren't listed.", "free_per_cm": [489, 486, 486, 244, 134, 134, 134], "adsorbed_per_cm": [437, 223, 219, 196, 173, 170, 156, 139, 120, 120, 118, 109, 109], "change_of_zero_point_energy_on_adsorption_eV": -0.01}, "structure": {"about": "In Å, from the slab's nearest atom, with z along the outward normal.", "cell_ang": [[10.844, 0.0, 0.0], [-5.422, 9.391, 0.0], [0.0, 0.0, 28.0]], "adsorbate": ["Si -0.01 0.01 2.34", "Br 2.52 0.03 2.46", "Br -1.29 -2.16 2.46", "Br 0.00 0.00 4.63", "Br -1.26 2.19 2.47"], "nearest_atoms_of_the_slab": ["Ir 0.00 0.00 0.00", "Ir 2.73 0.00 -0.04", "Ir -1.36 -2.35 -0.05", "Ir -1.35 2.36 -0.04", "Ir -2.75 0.01 -0.12", "Ir 1.38 2.38 -0.12", "Ir 1.37 -2.38 -0.12", "Ir -4.09 -2.35 -0.11", "Ir 4.07 2.37 -0.12", "Ir -4.09 2.35 -0.12", "Ir 0.01 4.72 -0.12", "Ir 4.08 -2.36 -0.12", "Ir 0.01 -4.71 -0.11", "Ir -2.72 -4.70 -0.12", "Ir -2.72 4.71 -0.11", "Ir 5.44 0.00 -0.12"]}}, "as_the_other_functionals_relaxed_it": {"rev-vdW-DF2": {"lattice_longer_by_percent": 0.6, "bond_from_its_Si_to_Ir_ang": 2.37}}, "orbital_levels_from_the_vacuum_eV": {"about": "An empty level within 1.2 eV of the vacuum is left out.", "r²SCAN+rVV10": {"free_adsorbate": {"highest_filled": -7.7, "lowest_empty": -2.33}}}, "runs_below": "They are those on the slab with its adsorbate, and any that ran out of memory. The references' had like inputs, and are left out with their warnings. The first steps were stopped after six on purpose, which the DFT code can call a failure.", "run_times": ["relaxations with a learned potential, and not DFT (69 atoms): 10 s on one shared H100.", "search for poses with the learned potential PET-MAD-S 1.6.0 and D3 (69 atoms): 761 s on 16 vCPUs (AMD EPYC).", "r²SCAN+rVV10 first steps from several poses in the DFT code, 3 runs (69 atoms): 250 to 724 s each on 8 vCPUs (AMD EPYC).", "r²SCAN+rVV10 relaxation (69 atoms): 177 s on 8 vCPUs (AMD EPYC).", "r²SCAN+rVV10 forces at displaced structures, for vibrations, in the DFT code (69 atoms): 3,389 s on 8 vCPUs (AMD EPYC).", "r²SCAN+rVV10 single point, 2 runs (69 atoms): 587 to 1,519 s each on 8 vCPUs (AMD EPYC, Intel Xeon).", "rev-vdW-DF2 relaxation, 2 runs (69 atoms): 123 to 324 s each on 8 vCPUs (AMD EPYC, Intel Xeon).", "rev-vdW-DF2 single point, 2 runs (69 atoms): 128 to 144 s each on 8 vCPUs (AMD EPYC, Intel Xeon).", "vdW-DF2 relaxation, 2 runs (69 atoms): 418 to 672 s each on 8 vCPUs (AMD EPYC, Intel Xeon).", "vdW-DF2 single point, 2 runs (69 atoms): 119 to 164 s each on 8 vCPUs (AMD EPYC)."]}